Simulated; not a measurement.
{"material": "amorphous SiO₂/largely crystalline HfO₂ with an oxide layer of 75% Tb and 25% P", "family": "dipole layers between amorphous silica and largely crystalline hafnia", "design": {"dopant": "Tb", "codopant": "P", "share": 25}, "added_cations_1e14_per_cm2": {"P": 1.81, "Tb": 5.44}, "method": "Learned potentials made this structure. NEP89 quenched the two films, and PET-MAD relaxed them, and then, with every mass set to 25 u, melted the middle of the stack at 5000 K, held it at 3200 K for 4.5 ps, cooled it to 1400 K in 9 ps and then to 100 K, and relaxed it. r²SCAN in our DFT code at 500 eV (PAW, Γ point, dipole correction) then relaxed it for up to 12 steps, towards 0.12 eV/Å. Atoms tagged 0 stayed where the potentials put them, and those tagged 2 moved as one body. The undoped stacks' and crystalline oxides' values were calculated beforehand in our DFT code, with the same PAW files. A threshold shift is the vacuum step of a blank, which is the same stack with a layer of HfO₂, less this stack's. The learned potential is poor for open 4f shells, so it melted Y in place of Tb, and only the DFT relaxation tells the two apart. There Tb is trivalent, with its 4f electrons held in the core, so their levels are left out of the gap. In trials with P alone, no chain of bonds joined the silica to the hafnia in 3 of 16 cells. The shift of such a cell is that of two separate faces with the oxide between them, and not of a bonded gate stack.", "check_against_measurements": "This method missed its check: for six elements, differences between mean shifts were 0.32 V off, where 0.25 was allowed and predicting no change gives 0.44. That supports a large change's direction, and not its size. The other quantities are unchecked. No measured shift was compared for P. No measured shift was compared for Tb.", "limits": "There is no silicon channel, gate metal or fixed charge, and the layer was put at the interface by hand. The potentials have no explicit long-range electrostatics. PET-MAD's energies favour large dipoles more than r²SCAN's do, so it probably exaggerates differences between layers. The slab's free faces can set its gap. The melt's height is fixed by an assumed volume for each oxide, which the added thickness mostly repeats.", "note": "This is one small glass. Its step scatters from glass to glass by 0.6 to 1.2 V, depending on the layer, so only the mean of many is a prediction. A state's shares are as our DFT code divides it among the atoms, and another division would give other shares.", "caution": "Some of these results are doubtful; see the notes after them.", "zero_of_the_shifts": "The blank only adds HfO₂ to HfO₂, which should shift nothing, yet its vacuum step lies 0.26 ± 0.05 V from that of the stack with no layer, for an unknown cause. So the zero of these shifts is unsure by about that much, and those from the blank were mostly more negative than the measured ones.", "threshold_shift_of_all_cells_V": {"mean": -0.314, "standard_error": 0.079, "cells": 126, "mean_from_the_stack_with_no_layer": -0.048}, "r2SCAN": {"vacuum_step_hafnia_less_silica_eV": -0.936, "slab_gap_eV": 4.419, "highest_filled_state_shares": {"O": 0.95, "Si": 0.0, "Hf": 0.05, "P": 0.0, "Tb": 0.0}, "lowest_empty_state_shares": {"O": 0.45, "Si": 0.0, "Hf": 0.48, "P": 0.01, "Tb": 0.05}, "threshold_shift_V": 0.168, "largest_force_left_eV_per_angstrom": 0.04, "dopants": {"P": {"effective_coordination_number": 3.88, "oxygen_bond_angstrom": 1.541, "share_of_its_oxygens_on_Si": 0.0, "share_of_its_oxygens_on_Hf": 0.62}, "Tb": {"effective_coordination_number": 4.93, "oxygen_bond_angstrom": 2.258, "share_of_its_oxygens_on_Si": 0.19, "share_of_its_oxygens_on_Hf": 0.62}}, "Si_O_Si_bridges": 45, "oxygens_on_one_Si": 6, "O_O_bonds": 0}, "structure_from_the_learned_potentials": {"cell_angstrom": [10.5, 10.5, 30.0], "elements": "O Si Si O O Si Si O O Si O O O O O O Si Si O O O O O Si O O O O O Si O O Si Si Si O O O O O Si O Si O O Si O Si O O O O O O Si Si Si O Si O Si O O O O O Si Si Si O O O O O Hf O O O O O Hf O Hf O Hf O O O O Hf O O O O O Hf O Hf Hf O Hf O O Hf Hf O O O O Hf O O Hf O O Hf Hf O Hf Hf O Hf Hf O O O Hf O O O O Hf O Hf O O Hf Hf O O O O O O P Tb O O O O O O O Tb O O O O Tb Tb O Tb O O Tb P", "tags": "1000100101101101111100110000111110100111001011001001100111001011001001112222122121212212112222211222212112121122122112121111112121122112221111111111111111111111111111", "positions_angstrom": [[0.178, 4.735, 9.795], [0.858, 0.258, 6.761], [0.683, 7.931, 6.413], [0.767, 7.976, 8.043], [4.493, 1.351, 13.794], [5.648, 7.048, 6.667], [1.409, 3.101, 6.826], [6.338, 4.768, 12.185], [6.904, 7.275, 5.615], [3.497, 1.31, 12.515], [0.26, 9.02, 12.41], [8.52, 2.298, 8.288], [4.382, 0.99, 11.153], [6.06, 9.643, 9.633], [2.857, 6.079, 8.133], [2.409, 0.097, 12.635], [2.652, 6.463, 12.266], [5.832, 0.298, 10.785], [10.295, 7.211, 10.65], [1.954, 9.157, 10.402], [10.346, 3.455, 6.568], [1.143, 9.414, 5.879], [2.67, 2.736, 12.689], [9.748, 8.642, 11.199], [4.306, 6.373, 6.012], [8.108, 4.556, 7.067], [7.948, 8.412, 7.7], [8.141, 2.042, 5.815], [8.264, 8.593, 11.721], [7.721, 2.635, 9.675], [9.059, 5.368, 11.869], [2.547, 6.677, 10.663], [5.373, 5.915, 11.613], [8.178, 8.204, 6.079], [6.814, 8.484, 12.402], [1.36, 10.481, 8.284], [1.685, 6.778, 5.885], [0.849, 2.331, 10.71], [6.233, 10.057, 12.219], [2.52, 7.973, 12.847], [8.206, 0.493, 6.369], [6.148, 6.028, 7.816], [10.087, 2.194, 11.698], [6.993, 0.261, 7.464], [1.6, 5.303, 12.698], [1.824, 9.21, 12.031], [1.627, 2.932, 8.413], [8.802, 3.104, 6.892], [9.965, 9.542, 9.858], [5.395, 8.51, 7.397], [6.852, 3.969, 9.318], [8.775, 2.896, 10.939], [4.836, 5.652, 10.092], [9.749, 0.4, 6.883], [2.838, 5.842, 6.539], [1.313, 3.586, 9.811], [9.598, 5.785, 10.426], [5.989, 7.408, 11.527], [6.639, 9.308, 8.132], [1.596, 1.596, 6.193], [1.573, 3.801, 13.323], [2.412, 4.269, 6.253], [4.12, 5.912, 12.659], [6.77, 1.497, 10.266], [9.667, 7.594, 5.89], [8.064, 9.692, 5.374], [3.278, 5.656, 9.655], [0.899, 9.18, 9.134], [7.376, 5.182, 8.384], [8.429, 5.988, 9.304], [1.835, 3.939, 14.895], [2.753, 4.205, 10.167], [4.571, 6.541, 22.815], [4.241, 8.29, 24.626], [3.092, 10.041, 24.2], [7.05, 4.791, 24.579], [8.584, 5.553, 19.946], [9.494, 8.294, 24.623], [7.092, 10.044, 22.62], [8.82, 7.493, 16.919], [0.428, 1.291, 23.093], [1.569, 1.511, 15.734], [5.685, 4.79, 23.101], [3.998, 3.13, 19.502], [3.095, 3.04, 24.197], [1.797, 4.796, 24.576], [3.677, 4.204, 17.025], [7.098, 6.535, 22.618], [0.719, 4.89, 20.974], [7.019, 10.012, 20.217], [4.568, 3.041, 22.806], [4.567, 10.044, 22.815], [9.819, 6.544, 22.81], [1.796, 1.291, 24.566], [9.493, 4.796, 24.626], [1.366, 9.965, 20.387], [5.7, 8.31, 20.925], [8.348, 6.541, 24.203], [5.683, 1.293, 23.104], [9.491, 1.287, 24.621], [8.346, 3.042, 24.208], [6.59, 3.392, 18.448], [1.843, 3.045, 22.613], [0.257, 3.02, 20.464], [7.99, 4.136, 12.98], [7.098, 3.042, 22.621], [1.533, 2.782, 18.858], [9.819, 3.045, 22.817], [3.507, 6.1, 19.493], [6.489, 1.023, 14.488], [9.813, 10.041, 22.805], [7.052, 8.291, 24.571], [7.11, 6.634, 20.526], [1.843, 10.038, 22.612], [1.847, 6.541, 22.613], [7.006, 3.022, 20.388], [7.617, 3.677, 16.572], [4.237, 1.296, 24.625], [4.449, 7.92, 19.33], [3.095, 6.54, 24.201], [8.925, 2.902, 20.04], [4.949, 4.738, 18.381], [1.738, 6.634, 20.425], [7.641, 2.204, 13.441], [0.481, 8.221, 20.995], [2.836, 8.512, 20.256], [0.434, 4.795, 23.098], [6.795, 8.077, 13.923], [1.8, 8.293, 24.57], [0.366, 1.144, 21.031], [0.853, 6.589, 18.668], [8.346, 10.04, 24.202], [7.049, 1.295, 24.58], [9.468, 6.35, 18.387], [9.289, 2.48, 16.022], [4.239, 4.787, 24.62], [0.432, 8.295, 23.095], [5.681, 8.292, 23.101], [8.038, 0.382, 18.886], [6.161, 1.288, 20.917], [6.042, 4.755, 20.902], [0.694, 9.995, 18.536], [8.099, 8.264, 19.771], [5.455, 9.839, 18.718], [5.254, 9.528, 17.163], [3.73, 2.533, 15.73], [7.995, 4.866, 14.805], [3.295, 1.435, 17.702], [6.137, 2.529, 15.727], [7.974, 0.075, 15.352], [9.788, 0.816, 12.351], [2.855, 0.959, 20.082], [5.91, 6.583, 18.891], [9.919, 0.877, 14.555], [6.269, 5.233, 16.75], [0.017, 3.201, 13.012], [6.454, 8.684, 16.792], [4.998, 0.127, 16.154], [7.18, 6.87, 15.638], [8.877, 9.673, 17.269], [3.936, 8.665, 17.33], [0.627, 3.38, 16.65], [0.053, 9.758, 15.84], [9.404, 4.664, 17.382], [1.894, 10.127, 16.766], [3.006, 2.075, 19.064]]}, "structure_after_r2SCAN": {"cell_angstrom": [10.5, 10.5, 30.0], "elements": "O Si Si O O Si Si O O Si O O O O O O Si Si O O O O O Si O O O O O Si O O Si Si Si O O O O O Si O Si O O Si O Si O O O O O O Si Si Si O Si O Si O O O O O Si Si Si O O O O O Hf O O O O O Hf O Hf O Hf O O O O Hf O O O O O Hf O Hf Hf O Hf O O Hf Hf O O O O Hf O O Hf O O Hf Hf O Hf Hf O Hf Hf O O O Hf O O O O Hf O Hf O O Hf Hf O O O O O O P Tb O O O O O O O Tb O O O O Tb Tb O Tb O O Tb P", "tags": "1000100101101101111100110000111110100111001011001001100111001011001001112222122121212212112222211222212112121122122112121111112121122112221111111111111111111111111111", "positions_angstrom": [[0.152, 4.727, 9.77], [0.858, 0.258, 6.761], [0.683, 7.931, 6.413], [0.767, 7.976, 8.043], [4.445, 1.32, 13.727], [5.648, 7.048, 6.667], [1.409, 3.101, 6.826], [6.322, 4.774, 12.169], [6.904, 7.275, 5.615], [3.446, 1.285, 12.465], [0.231, 8.988, 12.4], [8.52, 2.298, 8.288], [4.325, 0.973, 11.097], [6.048, 9.642, 9.621], [2.857, 6.079, 8.133], [2.375, 0.066, 12.618], [2.62, 6.432, 12.237], [5.789, 0.304, 10.752], [10.277, 7.192, 10.657], [1.948, 9.14, 10.397], [10.346, 3.455, 6.568], [1.143, 9.414, 5.879], [2.611, 2.704, 12.662], [9.723, 8.627, 11.183], [4.306, 6.373, 6.012], [8.108, 4.556, 7.067], [7.948, 8.412, 7.7], [8.141, 2.042, 5.815], [8.225, 8.587, 11.665], [7.7, 2.627, 9.663], [9.032, 5.333, 11.858], [2.531, 6.665, 10.639], [5.35, 5.909, 11.596], [8.178, 8.204, 6.079], [6.781, 8.494, 12.361], [1.36, 10.481, 8.284], [1.685, 6.778, 5.885], [0.817, 2.326, 10.69], [6.197, 10.064, 12.179], [2.485, 7.936, 12.825], [8.206, 0.493, 6.369], [6.148, 6.028, 7.816], [10.052, 2.16, 11.667], [6.993, 0.261, 7.464], [1.56, 5.268, 12.638], [1.791, 9.179, 12.022], [1.627, 2.932, 8.413], [8.802, 3.104, 6.892], [9.96, 9.526, 9.845], [5.395, 8.51, 7.397], [6.852, 3.969, 9.318], [8.748, 2.874, 10.92], [4.822, 5.632, 10.078], [9.749, 0.4, 6.883], [2.838, 5.842, 6.539], [1.291, 3.584, 9.805], [9.579, 5.771, 10.426], [5.945, 7.41, 11.502], [6.639, 9.308, 8.132], [1.596, 1.596, 6.193], [1.512, 3.775, 13.284], [2.412, 4.269, 6.253], [4.09, 5.892, 12.637], [6.722, 1.506, 10.241], [9.667, 7.594, 5.89], [8.064, 9.692, 5.374], [3.267, 5.641, 9.646], [0.899, 9.18, 9.134], [7.376, 5.182, 8.384], [8.414, 5.998, 9.305], [1.764, 3.927, 14.848], [2.733, 4.197, 10.169], [4.379, 6.448, 22.712], [4.049, 8.198, 24.523], [2.9, 9.948, 24.097], [6.858, 4.698, 24.477], [8.386, 5.45, 19.896], [9.302, 8.201, 24.52], [6.9, 9.951, 22.518], [8.716, 7.44, 16.842], [0.237, 1.198, 22.991], [1.419, 1.502, 15.704], [5.493, 4.697, 22.999], [3.837, 3.062, 19.445], [2.903, 2.948, 24.095], [1.606, 4.703, 24.473], [3.514, 4.155, 16.974], [6.906, 6.442, 22.516], [0.547, 4.809, 20.872], [6.872, 9.922, 20.142], [4.376, 2.948, 22.704], [4.375, 9.951, 22.713], [9.628, 6.452, 22.708], [1.604, 1.198, 24.463], [9.301, 4.703, 24.524], [1.188, 9.88, 20.302], [5.521, 8.228, 20.823], [8.156, 6.448, 24.1], [5.492, 1.2, 23.002], [9.299, 1.194, 24.519], [8.155, 2.949, 24.106], [6.418, 3.313, 18.371], [1.651, 2.952, 22.511], [0.074, 2.938, 20.375], [7.958, 4.096, 12.968], [6.907, 2.949, 22.519], [1.387, 2.705, 18.784], [9.627, 2.952, 22.715], [3.348, 6.043, 19.403], [6.42, 0.998, 14.447], [9.621, 9.948, 22.702], [6.86, 8.198, 24.469], [6.908, 6.533, 20.432], [1.651, 9.945, 22.51], [1.656, 6.448, 22.511], [6.831, 2.928, 20.299], [7.496, 3.644, 16.552], [4.046, 1.203, 24.523], [4.279, 7.868, 19.218], [2.903, 6.447, 24.098], [8.75, 2.818, 19.946], [4.791, 4.681, 18.32], [1.583, 6.547, 20.334], [7.592, 2.163, 13.394], [0.3, 8.132, 20.888], [2.656, 8.44, 20.138], [0.242, 4.702, 22.996], [6.761, 8.119, 13.886], [1.608, 8.2, 24.468], [0.193, 1.058, 20.933], [0.686, 6.506, 18.59], [8.155, 9.948, 24.099], [6.857, 1.202, 24.478], [9.282, 6.347, 18.385], [9.196, 2.486, 15.994], [4.048, 4.694, 24.518], [0.241, 8.202, 22.992], [5.489, 8.199, 22.999], [7.924, 0.316, 18.872], [5.994, 1.19, 20.824], [5.836, 4.667, 20.787], [0.515, 9.93, 18.447], [7.937, 8.138, 19.639], [5.322, 9.792, 18.631], [5.136, 9.489, 17.08], [3.611, 2.48, 15.667], [7.914, 4.823, 14.776], [3.18, 1.384, 17.633], [6.034, 2.499, 15.659], [7.891, 0.087, 15.348], [9.759, 0.778, 12.299], [2.692, 0.868, 19.989], [5.736, 6.534, 18.779], [9.846, 0.891, 14.537], [6.13, 5.173, 16.688], [-0.04, 3.175, 12.978], [6.338, 8.654, 16.718], [4.891, 0.1, 16.083], [7.071, 6.822, 15.585], [8.781, 9.622, 17.211], [3.813, 8.63, 17.224], [0.527, 3.426, 16.63], [-0.042, 9.699, 15.741], [9.231, 4.652, 17.381], [1.773, 10.079, 16.706], [2.857, 2.003, 18.994]]}, "notes_on_the_results": {"known_limit": "Where our DFT code holds a lanthanide's 4f shell in the core, it uses pslibrary's PAW files with an added f projector. That projector was set by agreement with VASP, so a repeat in VASP isn't wholly independent. "}, "run_times": ["melt and quench of 2 cells with the learned potential PET-MAD, 64 runs (166 atoms): 2,420 to 5,360 s each on 4 vCPUs (AMD EPYC, Intel Xeon).", "r²SCAN relaxation in our DFT code, 128 runs (166 atoms): 146 to 1,028 s each on 16 vCPUs (AMD EPYC, Intel Xeon).", "HSE06 single point in our DFT code, 4 runs (166 atoms): 544 to 955 s each on 16 vCPUs (AMD EPYC, Intel Xeon)."]}